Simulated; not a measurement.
{"title": "A matched pair for the selective deposition of Ru: Ru(EtCp)₂, with HexSH as the inhibitor, on Cu(111) and on SiOCH", "precursor": "Ru(EtCp)₂ [bis(ethylcyclopentadienyl)ruthenium]", "inhibitor": "HexSH [hexanethiol]", "co-reactant": "H₂ [hydrogen]", "series": ["Selective deposition: Ru(EtCp)₂ [bis(ethylcyclopentadienyl)ruthenium], after each inhibitor, on two surfaces. The first is bare Cu(111), and the second is methylated amorphous SiO₂ (a model of SiOCH), with 2.8 Si–CH₃ and 1.4 OH per nm²"], "method": "Plane-wave PAW DFT, on periodic slabs. Learned potentials quenched any glass and proposed the poses and paths, and r²SCAN+rVV10 refined the lowest, so it gives the structures, bond lengths and charges. The other functionals' energies are single points on those structures, with hybrids only where the slab has a gap. A lower pose or path may exist, and only a few sorts of first reaction were searched. On a layer those were up to three sorts at what is left of the surface, and one attack on the inhibitor.", "known_errors": "Such calculations failed our test of whether they predict a measured selectivity. A kinetic rule, which we fixed beforehand, turned their energies into a call of growth on one surface, on the other, or with no selectivity. It was right for 22 of 50 published cases (44%), where always saying “no selectivity” is right for 25. Of the 25 selective cases it got 6 and had 3 backwards, and it called 9 of the other 25 selective. Where all the functionals agreed it was right for 19 of 38. On 24 further cases it got 11, as does that same guess. This tests the slabs, the energies and that rule together, and says nothing of any one energy's accuracy. The simpler comparisons of rates that are given here weren't tested themselves, and neither they nor the methods' agreement should be read as a forecast of whether or where a film grows. Each surface is one small, ideal patch, which is taken to stay as it is. A rate is that of the most reactive site that was found, however scarce, so a face with few such sites can seem as reactive as one with many. Steps, grain boundaries, dirt, later reactions, the precursor's decomposition in the gas and the growth of nuclei are left out, so a ratio of first steps' rates isn't a film's selectivity. This method's transition states missed our check against measurements: r²SCAN+rVV10 put 18 of 19, mostly of small molecules on silicon and metals, lower against the gas than experiments do, and was off by 0.38 eV on average (76% of their mean size, or 3.7 decades in a rate at 250 °C), and rev-vdW-DF2 by 0.30 eV (59%). A second check judged r²SCAN+rVV10's mean errors by pass marks that we fixed beforehand. Its measurements are mostly of small molecules, and its desorptions mostly of weakly bound ones, near 200 K. The 55 free-energy barriers to desorption from metals were 22% off, mostly too high, which passes, but is no better than guessing one value for all (rev-vdW-DF2 was 30% off, mostly too low, and misses). Without Au and Ag r²SCAN+rVV10's error is 32%, which would miss. The 31 on bare oxides and graphite were 18% off, which passes (rev-vdW-DF2 was 29% off, and misses). The 20 prefactors of desorption were 1.5 decades off, mostly too high, which only just passes, but is no better than guessing one value for all. The 16 free-energy barriers to a first reaction on metals were 26% off, mostly too low, which misses (rev-vdW-DF2 was 26% off, mostly too low, and misses). The 14 free-energy barriers to a layer's decomposition on metals were 51% off, mostly too high, which misses, and is no better than guessing one value for all (rev-vdW-DF2 was 50% off, and misses). The worst was four times too high, in a perfect layer that left its fragments no free site, and 3 more layers gave no value. The 10 chances that a precursor reacts at a collision were 4.2 decades off, too high in 8, which misses, and is no better than guessing one value for all (rev-vdW-DF2 was 4.0 decades off, too high in 8, and misses). About half of those references are our estimates from the dose that saturates a face, whereas the calculation is for its best site. The 12 chances that H₂ or CH₄ reacts at a collision with a metal were 1.6 decades off, too high in 12, which passes (rev-vdW-DF2 was 1.0 decades off, too high in 10, and passes). The 43 full layers' densities were 27% off, which misses. On metals the outcome was right for 42 of 43 molecules that react on heating, and 18 of 27 that leave whole, which misses. Another 5 of its slowest cases hadn't ended. No rate was checked for a precursor of Mo, Ru or Hf, on a native oxide, or for any precursor on a layer. The SiOCH slab may not be in its lowest form. ", "definitions": "Energies are electronic ones, in eV, with no zero-point term. A binding energy, a top and a reaction energy count from the surface and the molecule apart, and are negative where they lie lower. A reaction's top is its highest saddle, or what stands in for one, and its products may lie higher still. Its barrier is that top above the whole molecule's bound state, as it's given. No barrier was searched between that state and the gas or a path's start, so the desorption barrier is taken as the binding's size. A reaction's values are those of the site where its path was followed, and its product may lie lower at another. A table of the fastest reaction's rates takes each method's own fastest at each temperature. But on a layer each reaction's way in from the gas was followed too, and gives the top where it's the harder step. A layer's loss counts from the intact layer, with any co-reactant apart. It's that of one of the better-held molecules, so a weaker one may go sooner, and the last ones later. A method that has no value for it is given r²SCAN+rVV10's in the fates. Those and the uptakes are a freshly dosed layer's, before any co-reactant. A star marks what is bound to the surface, and ·H a molecule or ligand that has taken up a hydrogen.", "rates": {"about": "Rates are by transition-state theory, from each named method's energies on r²SCAN+rVV10's structures, with a value for each temperature. The spread is the range of the methods' logarithms. rev-vdW-DF2 and optB88-vdW are close kin, so their agreement shows little. Gases are ideal, with their translation, rigid rotation, symmetry number and spin. Calculated vibrations are r²SCAN+rVV10's harmonic ones, of the whole molecule and of the surface's light atoms that it engages. A small imaginary one counts as real, and any under 50 cm⁻¹ is raised to that. Estimated vibrations come from a rule of ours, which turns a gas's rigid motions into soft vibrations and is fitted to calculated ones, so their prefactors are only typical ones. On 919 calculated states, most of them outside that fit, it misses the free energy's thermal part by 12% on average (about 13-fold in a rate at 280 °C), and by far more with bulky ligands, so it's shifted to match a like calculated state where there is one. For a bulky precursor that is bonded or reacting on an insulator's layer, that shift instead comes from fits of ours to how tightly its structure is held, made on about 4,000 calculated states. With each face left out in turn, they miss those states' thermal part by 5% on average (about threefold in a rate at 250 °C). They're less sure in the most crowded states, and at a top that is no saddle. On a conductor's layer the same fits are used, and are less sure, since they were made on insulators. They're corrected there by half of their mean miss on the clean face, for that precursor or else for others. Every site is taken to cover 0.2 nm², to match the calculated one, to ignore its neighbours and to trap each molecule that strikes it while it's empty. Desorption follows from that by detailed balance. “At once” marks a constant over kT/h, about 10¹³ s⁻¹, where this theory fails and no spread is given. A reaction's rate is how fast an unreacted site is converted for good, if that were its only reaction. A product can fall back until its by-product leaves, or until a further step uses it up, which is assumed to take a second. Only the time that a site spends unreacted is counted, so a rate can exceed that step's. A layer's group that leaves as a molecule counts as lost only once it's in the gas. An H atom that splits off an arriving molecule on a metal is assumed not to return. The rate includes the wait for a molecule, so it can't exceed the collisions, and methods that all reach that limit may still differ on the barrier. Tunnelling, other conformers and a weakly bound molecule's free gliding are left out, so the spread isn't the whole error. These are single steps on an ideal face, and not rates of growth.", "celsius": [150, 250, 350], "pressures_Pa": {"precursor": 10, "inhibitor": 100, "co-reactant": 100}}, "surfaces": {"Cu(111)": {"is": "bare Cu(111)", "work_function_eV": {"r²SCAN+rVV10": 4.93}}, "SiOCH": {"is": "methylated amorphous SiO₂ (a model of SiOCH), with 2.8 Si–CH₃ and 1.4 OH per nm²", "note": "This is one patch of 1.5 nm² of one glass, whose sites differ from each other and from other patches'. It has strained small rings, and hollows about 5 Å deep. Its methyls are all on top, where a real low-k film also has them inside, and often pores.", "slab's_band_edges_from_the_vacuum_eV": {"r²SCAN+rVV10": {"highest_filled": -7.73, "lowest_empty": -1.43}, "HSE06-D3(BJ)": {"highest_filled": -8.57, "lowest_empty": -1.24}}}}, "precursor_on_the_clean_surfaces": {"Cu(111)": {"cell": "0.88 nm², 64 atoms before the gas, 4×4 k-points and 510 eV", "whole_molecule": {"held_by": "no bond or hydrogen bond, going by distances", "shortest_distances_Å": {"its H to the face's Cu": 2.29}, "bader_charge_of_the_bound_molecule_e": -0.06, "binding_energy_eV": {"r²SCAN+rVV10": -1.11, "rev-vdW-DF2": -0.88, "optB88-vdW": -1.16, "spread": "0.28 eV (25%)"}, "vibrations": "calculated", "desorption": {"log10_prefactor_per_second_at_250_C": 16.8, "log10_rate_constant_per_second": {"r²SCAN+rVV10": [4.1, 6.6, 8.2], "rev-vdW-DF2": [6.8, 8.8, 10.0], "optB88-vdW": [3.6, 6.1, 7.8], "spread": [3.2, 2.7, 2.2]}}}, "fastest_reaction_by_r²SCAN+rVV10_at_250_C": {"equation": "Ru(EtCp)₂ → C₁₄H₁₇Ru* + H*, by C–H scission", "doubts": ["Some of these results are doubtful; see the notes after them."], "sort": "scission of one of its C–H bonds", "lengths_at_its_top_Å": {"C–H, parting": 1.61}, "bader_charge_of_the_gas's_atoms_at_its_end_e": -0.65, "reaction_energy_eV": {"r²SCAN+rVV10": -1.02, "rev-vdW-DF2": -0.47, "optB88-vdW": -0.62, "spread": "0.55 eV (54%)"}, "vibrations": "calculated and estimated", "log10_prefactor_per_second_at_250_C": 12.4, "notes_on_the_results": {"doubts": ["By r²SCAN+rVV10 at 250 °C its H could return within a second, so its rate holds only if that H is carried off.", "On its path the molecule comes near its periodic image, so the values include that contact."]}}, "other_reactions": [{"equation": "Ru(EtCp)₂ → Ru(EtCp)* + EtCp*", "doubts": ["Its top is the highest structure on the lowest way through all that DFT's search calculated, and may be no true saddle.", "Some of these results are doubtful; see the notes after them."], "r²SCAN+rVV10": {"reaction_energy_eV": -0.8}, "notes_on_the_results": {"doubts": ["At 250 °C its product mostly falls back.", "On its path the molecule comes near its periodic image, so the values include that contact."]}}]}, "SiOCH": {"cell": "1.45 nm², 109 atoms before the gas, 1×1 k-points and 540 eV", "whole_molecule": {"held_by": "no bond or hydrogen bond, going by distances", "shortest_distances_Å": {"its C to the face's H": 2.1}, "bader_charge_of_the_bound_molecule_e": 0.03, "binding_energy_eV": {"r²SCAN+rVV10": -0.84, "rev-vdW-DF2": -0.77, "optB88-vdW": -1.1, "HSE06-D3(BJ)": -0.97, "ωB97M-V": -0.9, "spread": "0.33 eV (39%)"}, "vibrations": "calculated", "desorption": {"log10_prefactor_per_second_at_250_C": 17.3, "log10_rate_constant_per_second": {"r²SCAN+rVV10": [8.6, 10.3, 11.4], "rev-vdW-DF2": [9.3, 10.9, 11.9], "optB88-vdW": [5.5, 7.8, 9.3], "HSE06-D3(BJ)": [7.0, 9.0, 10.3], "ωB97M-V": [7.8, 9.6, 10.8], "spread": [3.8, 3.1, 2.6]}}}, "fastest_reaction_by_r²SCAN+rVV10_at_250_C": {"equation": "O–H* + Ru(EtCp)₂ → O–Ru(EtCp)* + EtCpH", "doubts": ["Some of these results are doubtful; see the notes after them."], "sort": "exchange of its EtCp with the face's O–H", "lengths_at_its_top_Å": {"O–H, parting": 1.24, "H–C, forming": 1.35, "Ru–O, forming": 2.17}, "reaction_energy_with_the_by_product_in_the_gas_eV": {"r²SCAN+rVV10": 1.98, "rev-vdW-DF2": 1.89, "optB88-vdW": 1.57, "HSE06-D3(BJ)": 1.96, "ωB97M-V": 2.02, "spread": "0.45 eV (23%)"}, "desorption_barrier_of_the_by_product_eV": {"r²SCAN+rVV10": 1.73, "rev-vdW-DF2": 1.62, "optB88-vdW": 1.71, "HSE06-D3(BJ)": 1.57, "ωB97M-V": 1.57, "spread": "0.16 eV (9%)"}, "vibrations": "calculated", "log10_prefactor_per_second_at_250_C": 12.2, "notes_on_the_results": {"doubts": ["A stretch of its way has no located saddle, and a higher one may lie there."]}}}}, "inhibitor_on_the_clean_surfaces": {"Cu(111)": {"cell": "0.88 nm², 64 atoms before the gas, 4×4 k-points and 510 eV", "doubts": ["Some of these results are doubtful; see the notes after them."], "whole_molecule": {"held_by": "1 bond between its S and the face's Cu", "shortest_distances_Å": {"its S to the face's Cu": 2.31}, "bader_charge_of_the_bound_molecule_e": 0.02, "binding_energy_eV": {"r²SCAN+rVV10": -1.39, "rev-vdW-DF2": -1.09, "optB88-vdW": -1.22, "spread": "0.30 eV (22%)"}, "vibrations": "calculated", "desorption": {"log10_prefactor_per_second_at_250_C": 18.1, "log10_rate_constant_per_second": {"r²SCAN+rVV10": [2.3, 5.3, 7.4], "rev-vdW-DF2": [5.8, 8.2, 9.8], "optB88-vdW": [4.3, 6.9, 8.7], "spread": [3.5, 2.9, 2.4]}}}, "fastest_reaction_by_r²SCAN+rVV10_at_250_C": {"equation": "HexSH → C₆H₁₃S* + H*, by S–H scission", "doubts": ["Some of these results are doubtful; see the notes after them."], "sort": "scission of its S–H bond", "lengths_at_its_top_Å": {"S–H, parting": 1.67}, "bader_charge_of_the_gas's_atoms_at_its_end_e": -0.72, "reaction_energy_eV": {"r²SCAN+rVV10": -2.18, "rev-vdW-DF2": -1.62, "optB88-vdW": -1.67, "spread": "0.56 eV (26%)"}, "vibrations": "calculated", "log10_prefactor_per_second_at_250_C": 13.3, "notes_on_the_results": {"doubts": ["Its reaction energy is that of a lower form of the product, to which no way was calculated."]}}, "other_reactions": [{"equation": "HexSH → SH* + C₆H₁₃*", "doubts": ["Some of these results are doubtful; see the notes after them."], "r²SCAN+rVV10": {"reaction_energy_eV": -1.58}, "notes_on_the_results": {"doubts": ["At 250 °C its product mostly falls back.", "On its path the molecule comes near its periodic image, so the values include that contact."]}}], "notes_on_the_results": {"doubts": ["The bound molecule comes within 2.5 Å of its periodic image, so its energy includes that contact."]}}, "SiOCH": {"cell": "1.45 nm², 109 atoms before the gas, 1×1 k-points and 540 eV", "whole_molecule": {"held_by": "1 hydrogen bond between its S and the face's H", "shortest_distances_Å": {"its S to the face's H": 2.24}, "bader_charge_of_the_bound_molecule_e": 0.05, "binding_energy_eV": {"r²SCAN+rVV10": -0.87, "rev-vdW-DF2": -0.82, "optB88-vdW": -1.12, "HSE06-D3(BJ)": -0.99, "ωB97M-V": -0.92, "spread": "0.30 eV (34%)"}, "vibrations": "calculated", "desorption": {"log10_prefactor_per_second_at_250_C": 17.7, "log10_rate_constant_per_second": {"r²SCAN+rVV10": [8.7, 10.4, 11.6], "rev-vdW-DF2": [9.3, 11.0, 12.0], "optB88-vdW": [5.7, 8.0, 9.5], "HSE06-D3(BJ)": [7.3, 9.3, 10.6], "ωB97M-V": [8.1, 9.9, 11.2], "spread": [3.6, 3.0, 2.5]}}}, "fastest_reaction_by_r²SCAN+rVV10_at_250_C": {"equation": "OH* + HexSH → C₆H₁₃S* + H₂O", "sort": "condensation of its S–H with the face's O–H group", "lengths_at_its_top_Å": {"S–H, parting": 1.77, "Si–O, parting": 1.81, "H–O, forming": 1.11, "Si–S, forming": 2.39}, "reaction_energy_with_the_by_product_in_the_gas_eV": {"r²SCAN+rVV10": 0.29, "rev-vdW-DF2": 0.25, "optB88-vdW": 0.12, "HSE06-D3(BJ)": 0.11, "ωB97M-V": 0.24, "spread": "0.18 eV (62%)"}, "the_same_with_the_product_settled_to_a_lower_form_which_the_rates_do_not_use_eV": {"r²SCAN+rVV10": 0.06, "rev-vdW-DF2": 0.02, "optB88-vdW": -0.19, "HSE06-D3(BJ)": -0.16, "ωB97M-V": -0.03, "spread": "0.25 eV"}, "desorption_barrier_of_the_by_product_eV": {"r²SCAN+rVV10": 0.37, "rev-vdW-DF2": 0.33, "optB88-vdW": 0.4, "HSE06-D3(BJ)": 0.35, "ωB97M-V": 0.34, "spread": "0.07 eV (19%)"}, "vibrations": "calculated", "log10_prefactor_per_second_at_250_C": 11.9}, "other_reactions": [{"equation": "HexSH → C₆H₁₃S* + H*, by S–H scission, opening one of the face's Si–O bonds", "r²SCAN+rVV10": {"reaction_energy_eV": 0.94}, "notes_on_the_results": {"doubts": ["At 250 °C its product mostly falls back."]}}]}}, "inhibitor_layers": {"Cu(111)": {"form": "a layer of C₆H₁₃S from HexSH, held by S–Cu bonds (HexSH → C₆H₁₃S* + ½ H₂)", "molecules_in_the_cell": 9, "molecules_per_nm2": 6.1, "height_Å": 10.5, "bonds_to_the_face": {"S–Cu": {"for_each_molecule": 3.0, "mean_Å": 2.31}}, "share_of_the_face_hidden_from_above": 0.98, "widest_opening_from_above_Å": 0.4, "widest_opening_with_one_missing_Å": 2.4, "energy_of_adding_the_first_eV": {"r²SCAN+rVV10": -1.84, "rev-vdW-DF2": -1.42, "optB88-vdW": -1.51, "spread": "0.42 eV (23%)"}, "loss_by_heat": {"equation": "C₆H₁₃S* → C₆H₁₃* + S*", "doubts": ["Some of these results are doubtful; see the notes after them."], "reaction_energy_eV": {"r²SCAN+rVV10": 1.42, "rev-vdW-DF2": 1.31, "optB88-vdW": 1.26, "spread": "0.16 eV (11%)"}, "vibrations": "calculated and estimated", "log10_rate_of_crossing_its_top_per_molecule_per_second": {"r²SCAN+rVV10": [-5.2, -1.7, 0.7], "rev-vdW-DF2": [-3.7, -0.5, 1.7], "optB88-vdW": [-3.3, -0.2, 1.9], "spread": [1.9, 1.5, 1.2]}, "notes_on_the_results": {"doubts": ["By r²SCAN+rVV10 at 250 °C its product mostly falls back, so its rate of crossing is an upper limit on its decomposing by this path.", "In C₆H₁₃S* → C₆H₁₃* + S* nothing was followed to the gas. Its products lie where the path ended, which may be far above their lowest places. So the molecule may decompose nearly as fast as it crosses that top."]}}, "loss_by_H₂": {"equation": "C₆H₁₃S* + H₂ → HexSH + H*", "reaction_energy_with_the_by_product_in_the_gas_eV": {"r²SCAN+rVV10": 1.86, "rev-vdW-DF2": 1.64, "optB88-vdW": 2.0, "spread": "0.36 eV (19%)"}, "vibrations": "calculated", "log10_rate_per_molecule_per_second": {"r²SCAN+rVV10": [-11.8, -7.8, -5.6], "rev-vdW-DF2": [-9.9, -7.2, -5.4], "optB88-vdW": [-13.5, -9.0, -6.2], "spread": [3.6, 1.8, 0.8]}, "notes_on_the_results": {"doubts": ["This is of H₂'s binding. No bound state of the whole molecule was found."]}}}, "SiOCH": {"no_layer": "No layer was built, since by r²SCAN+rVV10 the whole molecule leaves within a second even at 100 °C, and no reaction that was found would leave a lasting product within an hour at 1 kPa and up to 400 °C."}}, "precursor_on_a_full_layer": {"Cu(111)": {"note": "These take the layer as given, though r²SCAN+rVV10 doesn't show it to stay at 350 °C.", "cell": "1.48 nm², with 288 atoms in the slab and its layer, 2×2 k-points and a cutoff of 510 eV", "whole_molecule": {"held_by": "no bond or hydrogen bond, going by distances", "shortest_distances_Å": {"its H to an inhibitor's H": 2.25}, "height_of_its_Ru_above_the_undisturbed_layer's_highest_heavy_atom_Å": 4.0, "bader_charge_of_the_bound_molecule_e": 0.0, "binding_energy_eV": {"r²SCAN+rVV10": -0.46, "rev-vdW-DF2": -0.38, "optB88-vdW": -0.58, "spread": "0.20 eV (43%)"}, "vibrations": "estimated", "desorption": {"log10_rate_constant_per_second": {"r²SCAN+rVV10": ["at once", "at once", "at once"], "rev-vdW-DF2": ["at once", "at once", "at once"], "optB88-vdW": [12.7, "at once", "at once"]}}}}}, "precursor_on_a_layer_with_one_molecule_missing": {"Cu(111)": {"note": "These take the layer as given, though r²SCAN+rVV10 doesn't show it to stay at 350 °C.", "cell": "1.48 nm², with 268 atoms in the slab and its layer, 2×2 k-points and a cutoff of 510 eV", "whole_molecule": {"held_by": "no bond or hydrogen bond, going by distances", "shortest_distances_Å": {"its H to an inhibitor's H": 2.14}, "height_of_its_Ru_above_the_undisturbed_layer's_highest_heavy_atom_Å": 1.8, "bader_charge_of_the_bound_molecule_e": 0.02, "binding_energy_eV": {"r²SCAN+rVV10": -0.67, "rev-vdW-DF2": -0.54, "optB88-vdW": -0.86, "spread": "0.32 eV (48%)"}, "vibrations": "estimated", "desorption": {"log10_prefactor_per_second_at_250_C": 18.2, "log10_rate_constant_per_second": {"r²SCAN+rVV10": [11.6, 12.9, "at once"], "rev-vdW-DF2": ["at once", "at once", "at once"], "optB88-vdW": [9.4, 11.1, 12.2]}}}, "fastest_reaction_by_r²SCAN+rVV10_at_250_C": {"equation": "Ru(EtCp)₂ → C₁₄H₁₇Ru* + H*, by C–H scission", "doubts": ["Its way in between the inhibitors wasn't followed all the way from the gas, and may have a higher point.", "Some of these results are doubtful; see the notes after them."], "sort": "scission of one of its C–H bonds", "lengths_at_its_top_Å": {"C–H, parting": 1.83}, "reaction_energy_eV": {"r²SCAN+rVV10": 1.9, "rev-vdW-DF2": 2.42, "optB88-vdW": 2.04, "spread": "0.52 eV (27%)"}, "vibrations": "estimated", "log10_prefactor_per_second_at_250_C": 11.3, "notes_on_the_results": {"doubts": ["By r²SCAN+rVV10 at 250 °C its H could return within a second, so its rate holds only if that H is carried off.", "Its saddle wasn't followed down to the reactants and the products.", "The search moved inhibitors by up to 1.5 Å across the face, and the energies include that. No barrier to those moves was calculated, so the layer may block more than this shows."]}}}}, "comparison": {"about": "These are calculated steps on ideal slabs, and no forecast of whether or where a film grows, even where the methods agree. A rule that we built on such steps called 22 of 50 published cases of selective deposition rightly (44%), where always saying “no selectivity” gets 25. What follows comes from the same states as the rates above. The precursor's uptake is how often an empty site gains it for at least a second. Where the bound molecule stays that long, every collision is assumed to count, less any that a calculated saddle before that state turns back. Otherwise it's the collisions times the chance of its likeliest reaction that leaves its central atom there. It has a range where a product can fall back or carry that atom off, or where the whole molecule, if it ignored its neighbours, would fill most sites but leaves within a second, as the further step that uses that state up takes a second or no time. Where r²SCAN+rVV10 has a by-product leave within that second, its calculated exit is the further step, and gives no range. By our own criterion the inhibitor stays where a lone molecule takes the layer's form within 100 s at 100 Pa, and then can't return to the gas within a second. A form that loses an H to a metal, or an acidic one to a bare metallic nitride's N or a metal's adsorbed O (whose hop to the metal is assumed), stays instead unless it's over 0.2 eV uphill in free energy, with that H adsorbed or gone as H₂ at 0.1 Pa, and always where we lack the H's energy. The layer is then taken to be complete, unless heat removes one of its molecules, or takes one over the top of a scission on a metal (other than a β hydrogen's), within a second, which may only thin it, and the precursor then has no rate. Nor has it where a form that wouldn't last crosses such a top, or loses one of two fragments other than H, sooner than it returns to the gas. Otherwise, where no form stays the surface is taken to be clean, though a few molecules may still break there, and where only another form does, whose layer wasn't calculated, the precursor has no rate. A layer is full by our own cut-off on what a further molecule gains, and a missing molecule's site is as it was before the inhibitor came. Further bonds, cross-links and reactions of a molecule's leftover ligands are left out, and only a few sorts of loss were searched. A form that has given off a by-product is assumed not to return, though on a hydroxylated oxide it might, by taking a neighbouring OH's proton.", "the_inhibitor's_fate": {"Cu(111)": {"r²SCAN+rVV10": ["stays", "stays unless it decomposes", "may decompose"], "rev-vdW-DF2": ["stays", "stays unless it decomposes", "may decompose"], "optB88-vdW": ["stays", "stays unless it decomposes", "may decompose"]}, "SiOCH": {"r²SCAN+rVV10": ["reacts too slowly to stay", "reacts too slowly to stay", "reacts too slowly to stay"], "rev-vdW-DF2": ["reacts too slowly to stay", "reacts too slowly to stay", "reacts too slowly to stay"], "optB88-vdW": ["reacts too slowly to stay", "reacts too slowly to stay", "reacts too slowly to stay"], "HSE06-D3(BJ)": ["reacts too slowly to stay", "reacts too slowly to stay", "reacts too slowly to stay"], "ωB97M-V": ["reacts too slowly to stay", "reacts too slowly to stay", "reacts too slowly to stay"]}}, "log10_of_the_precursor's_uptake_on_Cu(111)_over_that_on_SiOCH": {"without the inhibitor": {"r²SCAN+rVV10": ["16.4 to 22.8", 15.8, 12.6], "rev-vdW-DF2": ["12.1 to 15.0", 11.2, 8.9], "optB88-vdW": ["9.4 to 18.1", 9.8, 7.6], "spread": [7.8, 6.0, 5.0]}}, "at_250_C": {"the inhibitor": "By r²SCAN+rVV10, on Cu(111) the inhibitor stays unless it decomposes, and on SiOCH it reacts too slowly to stay. On Cu(111) heat breaks up a better-held molecule of the layer in very roughly 10^2 s (C₆H₁₃S* → C₆H₁₃* + S*, +1.4 eV), though its fragments lie so high, where its path ended, that they would nearly always rejoin. What that leaves can differ from the calculated gap. On Cu(111) no path was found for a loss by heat (C₆H₁₃S* → C₆H₁₂ + SH*), but its energy is only +1.8 eV, so heat may thin the layer.", "without the inhibitor": "By r²SCAN+rVV10, on Cu(111) the precursor is taken up by reacting (Ru(EtCp)₂ → C₁₄H₁₇Ru* + H*, by C–H scission), at about 10^1 s⁻¹. On Cu(111) that holds only if the H that it loses doesn't return. On SiOCH the precursor is taken up by reacting (O–H* + Ru(EtCp)₂ → O–Ru(EtCp)* + EtCpH), at under 10^-10 s⁻¹. On SiOCH part of that reaction's way has no calculated top, so the rate may be too high. Its calculated uptake is at least tenfold faster on Cu(111) by all 3 methods."}}, "run_times": {"about": "Measured hours of all the calculations that this pair draws on, most of which other records share. A card is a GPU.", "programs": ["dft", "dft", "PET-MAD-S 1.6.0", "simple-dftd3 1.7"], "r²SCAN+rVV10": {"core_hours": 2026.07, "card_hours": 0.04}, "rev-vdW-DF2": {"core_hours": 283.34}, "optB88-vdW": {"core_hours": 228.19}, "HSE06-D3(BJ)": {"core_hours": 0.95, "card_hours": 0.07}, "ωB97M-V": {"core_hours": 4.25, "card_hours": 0.15}, "searches, and other runs": {"core_hours": 848.77, "card_hours": 0.22}}}